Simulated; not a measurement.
{"formula": "Cu2MgO4", "space_group": "I4_1/a", "property": "band gap under pressure", "method": {"name": "r²SCAN, from cells of slightly less and more volume with the shape and atoms relaxed, at 0 K", "program": "dft", "known_error": "In our tests of r²SCAN on nine mostly stiff crystals without moments, the gap's dE/d ln V was on average 1.0 eV from the measured one and its dE/dP 7 meV per GPa, though a soft crystal's error per GPa can be many times that."}, "notes": ["The remaining notes are on the crystal's structure and ground state.", "In our tests on oxides and fluorides of Cu or Ag that is beyond divalent, the gap in r²SCAN was typically 45 to 65% narrower than HSE06's, which may itself be too wide."], "structure": {"origin_choice": 2, "cell": {"a": 5.368, "c": 9.313}, "sites": [["Cu", "8c", 0, 0, 0], ["Mg", "4b", 0, 0.25, 0.625], ["O", "16f", 0.1569, 0.0468, 0.8272]], "relaxed_in": "r²SCAN", "starting_structure": "a calculated one from the Alexandria database"}, "values": {"gap_slope_with_pressure_meV_per_GPa": 9.0, "gap_slope_with_log_volume_eV": -1.3, "least_direct_gap_slope_with_log_volume_eV": -1.95, "hydrostatic_bulk_modulus_GPa": 144}, "ground_state": {"method": "r²SCAN", "program": "dft", "energy_above_hull_meV_per_atom": 12, "band_gap_eV": 0.92, "magnetic_order": "none"}, "notes_on_the_results": {"notes": ["With 2% less and more volume (steps of 0.02 in ln V), and the shape and atoms relaxed, the pressure changes by +3.02 and −2.74 GPa, which is a bulk modulus of 144 GPa. Each 1% of volume changes a by 0.38% and c by 0.25%.", "The r²SCAN gap changes by +27 meV when squeezed and by −25 meV when stretched, so dE/d ln V is −1.30 eV and dE/dP is 9.0 meV per GPa.", "The least direct gap changes by +40 meV when squeezed and by −38 meV when stretched, so its dE/d ln V is −1.95 eV and its dE/dP is 13.5 meV per GPa."]}, "run_times": {"this_property": ["r²SCAN relaxation in a fixed cell, 5 runs (14 atoms, 300 k-points): from 8 s (1 step) to 17 s (4 steps) on 16 vCPUs (AMD EPYC), summing to 53 s.", "r²SCAN single point with band energies, 3 runs (14 atoms, 6×6×6 k-mesh, bands at 26 k-points): 11 to 14 s each on 4 vCPUs (AMD EPYC), summing to 36 s.", "Together these used 17 vCPU-minutes."]}}